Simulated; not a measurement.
{"formula": "BaAu5", "space_group": "R32", "property": "optical response and colour of a metal", "method": {"name": "r²SCAN", "program": "dft", "known_error": "In our tests on 21 metals, its reflectance near 633 nm missed the measured one by 4 percentage points in the median, but by 19 to 28 in copper, TiN and AuAl₂, and in an earlier test by 38 in VN."}, "notes": ["The spectrum is that of independent particles, without local fields or spin–orbit coupling. The free electrons' damping isn't calculated, but taken as 0.1 eV. The transitions between bands are smeared by 0.1 eV, and their lifetimes, which would smooth peaks and dips, are left out.", "A reflectance is a flat surface's at normal incidence, and the colour is that of its mirror reflection in daylight. They and ε are means over polarisations. The film is free-standing and has that mean ε, and the sunlight is AM1.5G. The sphere is far smaller than the wavelength, and a value for a range is a mean over photon energy.", "r²SCAN puts the filled d bands of Au too high, so any transitions from them begin too low, in a true metal by some tenths of an eV.", "The lowest plasmon is taken as the first energy at which ε₁ rises through zero with an ε₂ under 2, or under 5 if that zero is sharp."], "caution": "The crystal's structure or ground state is in some doubt; see the notes after the results.", "values": {"unscreened_plasma_energy_of_free_electrons_eV": 4.11, "least_unscreened_plasma_energy_over_polarisations_eV": 3.77, "polarisation_of_plasmon_and_onset": "along c", "lowest_plasmon_eV": null, "interband_onset_eV": null, "reflectance_percent": {"450 nm": 40, "550 nm": 51, "633 nm": 62, "650 nm": 64}, "permittivity_at_633_nm": {"ε1": -7.5, "ε2": 11}, "interband_ε2": {"0.5 eV": 12, "0.75 eV": 38, "1 eV": 41, "1.25 eV": 43, "1.5 eV": 23, "2 eV": 10, "3 eV": 7.5, "5 eV": 6.2}, "plasmonic_quality_−ε1/ε2_at_633_nm": 0.67, "colour_CIELAB": {"L*": 77, "a*": 3, "b*": 12, "C*": 13}, "sunlight_absorbed_by_an_opaque_piece_percent": 41, "daylight_through_a_10_nm_film_percent": 41, "width_of_hyperbolic_range_eV": 0.0, "absorption_of_a_small_sphere_in_water_um2_per_um3": {"400 to 700 nm": 27, "700 to 1350 nm": 4.6}, "mean_interband_ε2_from_800_to_2500_nm": 34}, "structure": {"cell": {"a": 6.367, "c": 11.941}, "sites": [["Ba", "3a", 0, 0, 0], ["Au", "6c", 0, 0, 0.293], ["Au", "9e", 0.252, 0, 0.5]], "relaxed_in": "r²SCAN", "starting_structure": "a guess, made by putting other elements into a known structure and scaling its cell"}, "ground_state": {"method": "r²SCAN", "program": "dft", "energy_above_hull_meV_per_atom": 200, "magnetic_order": "none"}, "notes_on_the_results": {"notes": ["The free electrons' plasma energy is 4.11 eV (3.8 across c and 4.7 along c). The plasmon is given for light polarised along c, where the crystal conducts best. That polarisation's ε₁ first rises through zero at 0.69 eV, but with an ε₂ of 35 that is too damped to count as a plasmon. That polarisation has no plasmon up to 22 eV.", "Up to 8 eV, the mean ε₂ of the transitions between bands has a local peak of 46 at 0.9 eV. For light polarised along c, the ε₂ of the transitions between bands is already over 1 at 0.3 eV, the lowest energy that is looked at, so no onset is given.", "The absorption of a small sphere of it in water has no strong, clear peak between 0.5 and 5 eV, but rises to 68 μm² per μm³ by 5 eV. The sphere's plasmon needs ε₁ near −3.5 and a small ε₂.", "From 7.46 eV to 7.90 eV, ε₁ is negative for one polarisation and positive for another, and that is the widest of several such stretches. But to count as hyperbolic it has to be larger in size than ε₂ in both, and no such range is 0.05 eV wide. Within that stretch it comes nearest at 7.72 eV, where ε is 0.14 + 2.9i across c and −0.47 + 2.9i along c.", "The remaining notes are on the crystal's structure and ground state.", "The crystal's relaxation moved far from the starting structure.", "The crystal lies 200 meV per atom above another structure of this formula, a measured one (COD 1510547) in space group P6/mmm."]}, "run_times": {"this_property": ["r²SCAN single point with independent-particle optics (6 atoms, 484 k-points, 242-point k-mesh for the optics, 99 bands, k·p interpolation between the k-points): 79 s on 4 vCPUs (Intel Xeon)."]}}